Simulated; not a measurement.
{"formula": "LaAuSb2", "space_group": "P4/nmm", "property": "sound speeds, the Debye temperature, and rough estimates of the thermal conductivity", "method": {"name": "Christoffel's equation for sound, starting from the crystal as relaxed in rev-vdW-DF2", "program": "VASP 6.6.1", "run_in": "rev-vdW-DF2", "by_quantity": ["Debye temperature, longitudinal speed of sound, transverse speed of sound: rev-vdW-DF2, from the elastic constants"], "in_general": "The elastic constants, from strained cells in the ground state's own method, give the speeds and the Debye temperature. Cahill's model gives the conductivity of a glass, and Slack's formula a rough one for the crystal, with no scattering calculated and the anharmonicity guessed from Poisson's ratio. In our test on 51 measured crystals, with r²SCAN's elastic constants, Slack's was typically off by a factor of 2.6, either way. The ground state's own program gives the stresses. Our own scripts fit the elastic constants to them, and apply the published formulas."}, "caution": "Some of these results are doubtful; see the notes after them.", "structure": {"origin_choice": 2, "cell": {"a": 4.473, "c": 10.417}, "sites": [["La", "2c", 0.25, 0.25, 0.2513], ["Au", "2a", 0.75, 0.25, 0], ["Sb", "2b", 0.75, 0.25, 0.5], ["Sb", "2c", 0.25, 0.25, 0.826]], "relaxed_in": "rev-vdW-DF2", "starting_structure": "a measured one from the Crystallography Open Database"}, "values": {"longitudinal_sound_speed_of_a_polycrystal_in_km/s": 3.42, "shear_sound_speed_of_a_polycrystal_in_km/s": 1.77, "Debye_mean_of_the_sound_speeds_in_km/s": 1.97, "highest_sound_speed_in_any_direction_in_km/s": 3.67, "lowest_sound_speed_in_any_direction_in_km/s": 1.52, "acoustic_impedance_of_a_polycrystal_in_MRayl": 31.6, "Debye_temperature_from_the_elastic_constants_in_K": 198, "least_lattice_thermal_conductivity_at_300_K_by_Cahill's_model_in_W/(m_K)": 0.43, "lattice_thermal_conductivity_at_300_K_by_Slack's_formula_in_W/(m_K)": null}, "notes_on_the_results": {"notes": ["Sound, from the elastic constants by VASP's rev-vdW-DF2: in a polycrystal 3.42 km/s lengthwise and 1.77 in shear, from a bulk modulus of 69.7 GPa, a shear modulus of 28.9 GPa and a density of 9.23 g/cm³. Its acoustic impedance is 31.6 MRayl.", "The three waves' speeds in km/s are 3.49, 2.16 and 1.75 along a; 3.05, 1.75 and 1.75 along c. Over all directions they range from 1.52 to 3.67.", "Debye temperature: 198 K, from a mean speed of 1.97 km/s, which is over the single crystal's directions and weights the slowest waves most.", "Cahill's model gives 0.43 W/(m K) at 300 K for the conductivity that its lattice would have as a glass, which is roughly the least that it could have.", "In rev-vdW-DF2 it is a metal, whose electrons carry and scatter heat, so Slack's estimate is left out.", "A strain moves atoms by up to 0.07 Å, so a constant may depend on the strain's size."]}, "run_times": {"this_calculation": ["The learned potential PET-OMat, finite-difference Hessian to precondition DFT's relaxation, 5 runs (8 atoms): 8 to 11 s each on 4 vCPUs (Intel Xeon), summing to 49 s.", "VASP, rev-vdW-DF2 relaxation in a fixed cell for the elastic constants, 5 runs (8 atoms, 1,575 k-points): from 11 min (3 steps) to 2.7 h (4 steps) on 16 vCPUs, summing to 6.4 h.", "VASP, rev-vdW-DF2 single point for the elastic constants (8 atoms, 1,575 k-points): 5.0 min on 16 vCPUs (AMD EPYC).", "Together these used 104 vCPU-hours."]}}